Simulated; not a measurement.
{"material": "amorphous SiO₂/largely crystalline HfO₂ with an oxide layer of 50% Al and 50% Ba", "family": "dipole layers between amorphous silica and largely crystalline hafnia", "design": {"dopant": "Ba", "codopant": "Al", "share": 50}, "added_cations_1e14_per_cm2": {"Al": 3.63, "Ba": 3.63}, "method": "Learned potentials made this structure. NEP89 quenched the two films, and PET-MAD relaxed them, and then, with every mass set to 25 u, melted the middle of the stack at 5000 K, held it at 3200 K for 4.5 ps, cooled it to 1400 K in 9 ps and then to 100 K, and relaxed it. r²SCAN at 500 eV (PAW, Γ point, dipole correction) then relaxed it for up to 12 steps, towards 0.12 eV/Å. Atoms tagged 0 stayed where the potentials put them, and those tagged 2 moved as one body. The undoped stacks' and crystalline oxides' values were calculated beforehand in the DFT code, with the same PAW files. A threshold shift is the vacuum step of a blank, which is the same stack with a layer of HfO₂, less this stack's.", "check_against_measurements": "This method missed its check: for six elements, differences between mean shifts were 0.32 V off, where 0.25 was allowed and predicting no change gives 0.44. That supports a large change's direction, and not its size. The other quantities are unchecked. Measured with Al alone, in other stacks: +40 mV for each 10¹⁴/cm² (Suarez-Segovia et al., IEEE Electron Device Letters), and +0.12 V for 0.56 nm of its oxide (Zheng et al., IEEE Transactions on Electron Devices, 2022). No measured shift was compared for Ba.", "limits": "There is no silicon channel, gate metal or fixed charge, and the layer was put at the interface by hand. The potentials have no explicit long-range electrostatics. PET-MAD's energies favour large dipoles more than r²SCAN's do, so it probably exaggerates differences between layers. The slab's free faces can set its gap. The melt's height is fixed by an assumed volume for each oxide, which the added thickness mostly repeats.", "note": "This is one small glass. Its step scatters from glass to glass by 0.6 to 1.2 V, depending on the layer, so only the mean of many is a prediction. A state's shares are as the DFT code divides it among the atoms, and another division would give other shares.", "zero_of_the_shifts": "The blank only adds HfO₂ to HfO₂, which should shift nothing, yet its vacuum step lies 0.26 ± 0.05 V from that of the stack with no layer, for an unknown cause. So the zero of these shifts is unsure by about that much, and those from the blank were mostly more negative than the measured ones.", "threshold_shift_of_all_cells_V": {"mean": -0.695, "standard_error": 0.081, "cells": 128, "mean_from_the_stack_with_no_layer": -0.43}, "r2SCAN": {"vacuum_step_hafnia_less_silica_eV": -0.716, "slab_gap_eV": 4.103, "highest_filled_state_shares": {"Si": 0.02, "O": 0.95, "Hf": 0.02, "Al": 0.01, "Ba": 0.01}, "lowest_empty_state_shares": {"Si": 0.0, "O": 0.38, "Hf": 0.61, "Al": 0.0, "Ba": 0.0}, "threshold_shift_V": 0.319, "largest_force_left_eV_per_angstrom": 0.102, "dopants": {"Al": {"effective_coordination_number": 4.15, "oxygen_bond_angstrom": 1.774, "share_of_its_oxygens_on_Si": 0.56, "share_of_its_oxygens_on_Hf": 0.38}, "Ba": {"effective_coordination_number": 6.4, "oxygen_bond_angstrom": 2.723, "share_of_its_oxygens_on_Si": 0.76, "share_of_its_oxygens_on_Hf": 0.32}}, "Si_O_Si_bridges": 41, "oxygens_on_one_Si": 15, "O_O_bonds": 0}, "structure_from_the_learned_potentials": {"cell_angstrom": [10.5, 10.5, 30.0], "elements": "Si O O Si Si Si Si O O Si Si O Si O O O O O O Si O O Si O O O O Si O Si O Si O O O O O O Si O O O Si O Si O Si Si O Si O Si Si O O Si O O O O O O O Si O Si O O O O O O O O O O Hf O O O O O O Hf Hf O Hf Hf Hf Hf O Hf O O Hf Hf Hf O O O O O O Hf Hf O O O O O O O Hf O O Hf O O O O O Hf O Hf O O O O O O O Hf O Hf O Hf Hf O O O Hf O Hf Hf Al Ba Al O O O Al O Ba O Ba Ba O O O O Al O", "tags": "111001111100101010001101100110101000101010111000011100101001101101110101111211211211111112111211211121221121112122111221211122121221121121112211111111111111111111", "positions_angstrom": [[7.162, 0.251, 16.507], [2.914, 5.717, 10.199], [4.402, 7.619, 11.613], [3.596, 3.694, 6.749], [5.059, 10.08, 8.569], [5.741, 1.672, 11.847], [10.131, 5.602, 13.592], [9.346, 0.043, 12.61], [8.201, 0.393, 15.275], [2.668, 5.126, 14.206], [6.963, 6.134, 8.336], [6.933, 4.547, 8.627], [9.902, 9.712, 11.304], [4.485, 0.013, 5.358], [2.552, 3.544, 14.361], [4.47, 0.942, 7.873], [1.647, 1.324, 10.851], [0.477, 1.61, 8.016], [4.698, 9.013, 7.421], [1.615, 8.083, 7.208], [3.288, 5.849, 15.519], [10.231, 5.771, 9.489], [4.222, 6.594, 6.702], [9.476, 7.025, 14.162], [8.691, 3.934, 10.549], [10.227, 4.294, 7.358], [6.672, 10.283, 8.735], [4.745, 9.361, 11.243], [0.635, 3.75, 11.507], [5.058, 1.201, 6.355], [6.419, 2.79, 10.783], [3.952, 9.093, 5.957], [9.928, 10.454, 9.845], [4.401, 7.62, 5.421], [2.312, 8.982, 5.999], [0.42, 6.954, 7.135], [1.199, 5.805, 13.971], [8.428, 6.353, 7.634], [3.871, 4.384, 9.805], [5.656, 6.439, 7.444], [0.907, 9.348, 11.814], [4.059, 3.789, 8.296], [1.726, 2.888, 10.638], [3.308, 3.214, 10.768], [7.467, 3.348, 9.635], [4.502, 2.638, 5.905], [7.608, 0.792, 7.836], [0.862, 3.185, 7.833], [8.03, 2.126, 8.708], [7.401, 7.792, 11.126], [9.18, 1.665, 17.546], [10.06, 4.804, 10.785], [9.959, 5.845, 7.874], [2.048, 3.235, 6.733], [8.896, 8.418, 11.112], [10.395, 0.1, 8.27], [7.03, 6.993, 9.755], [1.39, 3.783, 9.26], [3.802, 5.15, 6.1], [4.243, 9.267, 9.703], [3.619, 5.594, 12.932], [8.996, 0.065, 7.407], [7.142, 6.532, 15.175], [3.963, 6.132, 11.398], [0.916, 9.347, 8.009], [7.89, 7.32, 13.975], [4.699, 2.357, 12.912], [6.372, 8.995, 11.472], [6.688, 1.162, 6.52], [9.881, 5.828, 12.008], [2.917, 7.122, 7.617], [7.331, 6.763, 12.488], [3.736, 7.965, 21.121], [1.612, 3.731, 19.962], [9.479, 3.059, 19.826], [6.799, 0.533, 24.642], [7.88, 2.761, 18.532], [7.392, 10.023, 18.008], [8.729, 6.31, 23.001], [2.502, 7.534, 18.343], [1.171, 5.603, 17.511], [9.993, 4.269, 22.26], [3.454, 3.704, 17.754], [0.182, 0.536, 18.12], [6.903, 5.55, 17.051], [7.267, 6.85, 18.729], [2.805, 2.06, 19.013], [5.402, 7.125, 19.709], [0.294, 2.638, 21.374], [5.326, 6.11, 23.511], [9.12, 7.818, 20.858], [5.628, 2.58, 21.739], [3.136, 8.986, 15.707], [3.639, 9.701, 23.469], [5.847, 0.062, 19.766], [10.399, 6.211, 21.696], [7.665, 7.888, 22.295], [6.258, 4.005, 18.22], [4.626, 1.275, 18.28], [3.961, 5.622, 19.752], [6.711, 5.111, 24.485], [10.48, 5.858, 19.704], [0.431, 7.811, 22.765], [5.559, 10.152, 23.451], [2.829, 9.087, 19.662], [9.55, 10.177, 19.724], [7.473, 2.976, 22.552], [6.164, 6.497, 21.608], [2.016, 0.968, 13.605], [4.734, 9.02, 18.707], [2.051, 2.773, 22.386], [1.032, 8.401, 20.19], [2.803, 0.845, 22.214], [6.124, 8.18, 23.621], [9.966, 8.006, 17.874], [8.463, 8.516, 18.988], [4.03, 2.78, 20.508], [6.444, 0.565, 21.834], [4.685, 4.397, 22.488], [5.82, 9.952, 16.023], [3.572, 6.841, 24.013], [3.081, 4.52, 21.23], [0.354, 10.432, 16.353], [3.987, 10.263, 16.799], [8.608, 9.567, 22.913], [9.952, 1.101, 22.356], [5.137, 6.489, 17.576], [8.964, 2.697, 24.591], [6.658, 1.944, 19.923], [1.9, 5.936, 21.979], [4.519, 1.587, 23.038], [0.117, 4.183, 18.453], [6.933, 1.252, 12.867], [8.241, 1.226, 23.472], [1.107, 2.414, 17.841], [10.267, 9.564, 21.597], [8.365, 4.352, 23.686], [8.742, 4.486, 17.589], [1.482, 1.082, 20.403], [3.974, 0.121, 20.671], [2.522, 7.969, 22.769], [1.518, 9.9, 22.517], [5.074, 2.906, 16.84], [3.252, 5.744, 17.565], [2.12, 0.122, 12.054], [0.887, 8.807, 14.637], [0.763, 7.126, 18.667], [6.704, 8.806, 20.463], [5.873, 4.288, 15.695], [5.143, 0.539, 10.935], [7.888, 10.488, 13.568], [2.377, 0.062, 18.231], [6.849, 4.177, 13.284], [5.094, 5.08, 10.736], [10.449, 2.078, 14.917], [4.82, 7.911, 14.318], [6.779, 1.795, 16.907], [3.971, 1.536, 15.668], [3.644, 9.766, 12.4], [9.371, 4.335, 14.157], [3.368, 2.007, 14.027], [7.457, 8.839, 13.952]]}, "structure_after_r2SCAN": {"cell_angstrom": [10.5, 10.5, 30.0], "elements": "Si O O Si Si Si Si O O Si Si O Si O O O O O O Si O O Si O O O O Si O Si O Si O O O O O O Si O O O Si O Si O Si Si O Si O Si Si O O Si O O O O O O O Si O Si O O O O O O O O O O Hf O O O O O O Hf Hf O Hf Hf Hf Hf O Hf O O Hf Hf Hf O O O O O O Hf Hf O O O O O O O Hf O O Hf O O O O O Hf O Hf O O O O O O O Hf O Hf O Hf Hf O O O Hf O Hf Hf Al Ba Al O O O Al O Ba O Ba Ba O O O O Al O", "tags": "111001111100101010001101100110101000101010111000011100101001101101110101111211211211111112111211211121221121112122111221211122121221121121112211111111111111111111", "positions_angstrom": [[7.148, 0.835, 16.299], [2.917, 5.819, 10.111], [4.48, 7.753, 11.5], [3.596, 3.694, 6.749], [5.059, 10.08, 8.569], [5.724, 1.872, 11.81], [10.082, 5.923, 13.505], [9.382, 0.297, 12.507], [8.263, 0.796, 15.139], [2.621, 5.468, 14.081], [6.963, 6.134, 8.336], [6.933, 4.547, 8.627], [9.936, 9.831, 11.307], [4.485, 0.013, 5.358], [2.494, 3.886, 14.241], [4.47, 0.942, 7.873], [1.674, 1.369, 10.794], [0.477, 1.61, 8.016], [4.698, 9.013, 7.421], [1.615, 8.083, 7.208], [3.208, 6.272, 15.359], [10.254, 5.788, 9.473], [4.222, 6.594, 6.702], [9.489, 7.41, 13.94], [8.699, 3.939, 10.526], [10.227, 4.294, 7.358], [6.672, 10.283, 8.735], [4.739, 9.494, 11.224], [0.619, 3.797, 11.515], [5.058, 1.201, 6.355], [6.348, 2.914, 10.677], [3.952, 9.093, 5.957], [9.962, 10.518, 9.835], [4.401, 7.62, 5.421], [2.312, 8.982, 5.999], [0.42, 6.954, 7.135], [1.156, 6.127, 13.817], [8.428, 6.353, 7.634], [3.859, 4.458, 9.785], [5.656, 6.439, 7.444], [0.912, 9.454, 11.879], [4.059, 3.789, 8.296], [1.724, 2.937, 10.642], [3.286, 3.331, 10.795], [7.48, 3.363, 9.602], [4.502, 2.638, 5.905], [7.608, 0.792, 7.836], [0.862, 3.185, 7.833], [8.03, 2.126, 8.708], [7.406, 7.956, 11.032], [9.19, 2.313, 17.261], [10.046, 4.835, 10.766], [9.959, 5.845, 7.874], [2.048, 3.235, 6.733], [8.912, 8.554, 11.097], [10.395, 0.1, 8.27], [7.059, 7.056, 9.717], [1.39, 3.783, 9.26], [3.802, 5.15, 6.1], [4.154, 9.431, 9.712], [3.598, 5.831, 12.822], [8.996, 0.065, 7.407], [7.221, 7.04, 15.122], [3.972, 6.292, 11.285], [0.916, 9.347, 8.009], [7.902, 7.701, 13.835], [4.734, 2.64, 12.86], [6.385, 9.173, 11.301], [6.688, 1.162, 6.52], [9.797, 5.917, 11.918], [2.917, 7.122, 7.617], [7.295, 7.014, 12.439], [3.714, 8.665, 20.893], [1.584, 4.434, 19.714], [9.461, 3.696, 19.56], [6.768, 1.256, 24.396], [7.87, 3.38, 18.258], [7.346, 10.723, 17.849], [8.698, 7.033, 22.755], [2.464, 8.185, 18.149], [1.129, 6.294, 17.272], [9.962, 4.992, 22.014], [3.441, 4.327, 17.541], [0.183, 1.234, 17.928], [6.865, 6.151, 16.911], [7.22, 7.524, 18.519], [2.815, 2.728, 18.777], [5.37, 7.812, 19.49], [0.252, 3.361, 21.123], [5.296, 6.833, 23.265], [9.089, 8.517, 20.614], [5.597, 3.314, 21.497], [3.185, 9.452, 15.614], [3.609, 10.424, 23.223], [5.822, 0.77, 19.55], [10.365, 6.933, 21.456], [7.635, 8.611, 22.049], [6.204, 4.58, 17.988], [4.654, 1.908, 18.077], [3.927, 6.288, 19.534], [6.681, 5.834, 24.239], [10.446, 6.522, 19.471], [0.401, 8.534, 22.519], [5.528, 10.875, 23.205], [2.785, 9.761, 19.436], [9.518, 10.855, 19.487], [7.442, 3.699, 22.306], [6.14, 7.194, 21.366], [2.08, 1.248, 13.489], [4.699, 9.676, 18.491], [2.02, 3.496, 22.14], [0.986, 9.086, 19.944], [2.773, 1.568, 21.968], [6.094, 8.903, 23.375], [9.915, 8.639, 17.634], [8.432, 9.184, 18.76], [3.99, 3.458, 20.293], [6.414, 1.288, 21.588], [4.654, 5.12, 22.242], [5.835, 10.502, 15.82], [3.542, 7.564, 23.767], [3.017, 5.202, 21.027], [0.408, 11.006, 16.221], [4.018, 10.797, 16.624], [8.577, 10.29, 22.667], [9.921, 1.824, 22.11], [5.081, 7.141, 17.342], [8.933, 3.42, 24.345], [6.651, 2.641, 19.69], [1.869, 6.659, 21.733], [4.489, 2.31, 22.792], [0.097, 4.844, 18.191], [6.978, 1.564, 12.783], [8.211, 1.948, 23.226], [1.104, 3.088, 17.616], [10.232, 10.289, 21.369], [8.335, 5.075, 23.44], [8.682, 5.138, 17.416], [1.434, 1.789, 20.166], [3.928, 0.811, 20.434], [2.492, 8.692, 22.523], [1.487, 10.623, 22.271], [5.043, 3.505, 16.595], [3.224, 6.361, 17.41], [2.145, 0.226, 12.052], [0.857, 9.072, 14.825], [0.725, 7.786, 18.449], [6.676, 9.494, 20.24], [5.8, 4.909, 15.471], [5.089, 0.685, 11.005], [7.939, 10.821, 13.467], [2.387, 0.736, 18.026], [6.84, 4.465, 13.138], [5.089, 5.194, 10.677], [10.463, 2.443, 14.6], [4.811, 8.204, 14.283], [6.781, 2.412, 16.578], [3.96, 2.05, 15.531], [3.636, 9.829, 12.406], [9.31, 4.727, 14.19], [3.347, 2.374, 13.892], [7.442, 9.205, 13.784]]}, "run_times": ["melt and quench of 2 cells with the learned potential PET-MAD, 64 runs (162 atoms): 2,515 to 5,271 s each on 4 vCPUs (AMD EPYC, Intel Xeon).", "r²SCAN relaxation, 128 runs (162 atoms): 84 to 915 s each on 16 vCPUs (AMD EPYC, Intel Xeon).", "HSE06 single point, 4 runs (162 atoms): 379 to 1,149 s each on 16 vCPUs (AMD EPYC, Intel Xeon)."]}